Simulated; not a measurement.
{"property": "capture of carriers at a defect's level", "host": "α-Al₂O₃", "formula": "Al2O3", "space_group": "R-3c", "defect": "La on a site of Al next to a vacancy of O", "symbol": "La_Al–v_O", "level": "(0/-1)", "series": ["Capture at the levels of La_Al–v_O in α-Al₂O₃", "Capture at the (0/-1) level of La_Al in α-Al₂O₃, alone and with a neighbouring defect", "Capture at the (0/-1) level of v_O in α-Al₂O₃, alone and with a neighbouring defect"], "method": "Every value is calculated by DFT, and not measured, in our plane-wave PAW DFT code. Each is under its method's name: the screened hybrid HSE06; DD-r²SCAN, which is r²SCAN with a share of 1/ε∞ = 0.322 of unscreened exact exchange; the middle-range hybrid HISS; or plain r²SCAN, whose gap is too narrow. The cell has 190 sites, on r²SCAN's lattice, with one mean-value k-point and smooth cutoffs centred on 510 eV (HSE06 and HISS) and 540 eV (DD-r²SCAN and r²SCAN). Each charge's start came from a search of many sites, shapes and spins in r²SCAN and HSE06, on an earlier build. HSE06 relaxed those starts. To find two states that a downhill path joins, one charge's structure is then given the other charge and relaxed. Each method relaxed both states at those spins, and followed each along the line through the minima, with closed shells kept unpolarised. Lower electronic states were searched for at both minima's structures, and not at the other points. The points take a looser SCF tolerance than the default, which moved a test's energy by under 0.2 meV. Where the carrier leaves its orbital on the defect, the difference of the two curves is extended as a straight line. Levels have Kumagai and Oba's correction (Phys. Rev. B 89, 195205), and count from that method's own band edges. The ions beyond the cell are added, as a second vibration that a point charge displaces, to the relaxation energies, Huang–Rhys factors, light, barriers and cross-sections. Cross-sections follow Alkauskas, Yan and Van de Walle (Phys. Rev. B 90, 075202), on each method's anharmonic curves. All take HSE06's electron–phonon coupling with the bands within 26 meV of the edge, uncorrected for the cell's charge, and a point charge's Sommerfeld factor at HSE06's harmonic mean mass. That analysis is by our own code. There is no spin–orbit coupling, dispersion term, vibrational entropy or narrowing of the gap by vibrations.", "lab_check": {"result": "This kind missed most of the marks that were set before it was compared with measurements. Only its levels passed. The figures are HSE06's, mostly for Si, Ge and GaN, and no gate oxide or silicon nitride was checked.", "levels": "Passed in HSE06 and DD-r²SCAN, and missed in the other two. 55 of 57 were found, and missed by 0.13 eV on average (10% of the gap), and by up to 0.67. DD-r²SCAN's missed by 0.13, HISS's by 0.18 and r²SCAN's by 0.28. Differences within a host missed by 0.14 eV, which is 90% of their mean size, though those over 0.2 eV had the right sign in 93% of pairs. The only three in oxides (Ga₂O₃ and ZnO) were all about 0.4 eV too shallow (34 to 71% of their depth). HSE06's gaps of GaN and AlN are 8% too narrow, and the other hybrids' 5 to 16% too wide. Oxides' gaps may be further off.", "relaxation_energies": "Missed. 20 were too large by 0.17 eV on average (53% of the measured mean), as an offset and not a factor, and the other hybrids' were larger still. In GaN about 0.07 eV of that comes from how the measured ones are defined. Changes within a host were good to 28%, and those over 0.1 eV had the right sign in 96% of pairs. Ten phonon energies were 37% too low, largely as they leave out the ions beyond the cell.", "light": "Missed. All 16 energies were too low, by 0.45 eV on average (17%; DD-r²SCAN's missed by 12% and HISS's by 11%) and by up to 1.3 in ZnO, though changes over 0.2 eV within a host all had the right sign. Ten widths in GaN were within 11% on average, but their order was unreliable.", "cross_sections": "Missed badly. 30 of 44 got a value. The 16 that release under three times their relaxation energy were off by a median factor of 10, and by up to 10⁵. The other 14 were off by a median factor of about 6,000, and by up to 10¹⁰ or more, nearly all too low, as were all 7 at attractive centres.", "barriers": "Missed. The cross-sections' own had a value for only 11, which missed by 0.02 eV on average, or as much as their size. Of the 16 classical barriers on the curves, 8 were under 0.1 eV, and the rest were 0.12 to 2.3 eV. So a high barrier or a small cross-section here doesn't show that the real capture is slow."}, "known_error": "A random sample, of 69 levels of 25 defects, was repeated in HSE06 in a cell about twice as large, at one k-point. In gaps over 2 eV the levels moved by 0.3% of the gap on average, the relaxation energies by 1.5% of their mean and the barriers by 5% of theirs. In narrower gaps those were 1.3%, 7% and 27%, the last mostly in a few cases. Cross-sections typically moved under twofold, but at worst by over 10⁵ (in Ge). By the later, fuller set of those repeats, about one in nine distances between the minima, and one in seven Huang–Rhys factors, moved by 10% or more. Searching 26 crossings in all coordinates changed their barriers by about 20% of their mean, and lowered 5 by over 0.1 eV. In a small cell, VASP's HSE06 repeated 172 sums of the two relaxation energies to 0.3% of their mean in the wider gaps, and to 0.5% in the narrower. In one more it ended in another electronic state, and was 55% higher. A barrier that rests on an extended curve is rough. Searching 61 defects again, with three times the random moves, found a lower state at 7 of their 183 stable charges (4%).", "definitions": "Q is the mass-weighted distance along the straight line from the higher charge's minimum (x = 0) to the lower's (x = 1). A charge's relaxation energy is its energy at the other's structure above its own minimum. Its phonon energy is from the cell's curvature along Q about that minimum, and its Huang–Rhys factor counts the phonons in its relaxation. A barrier on the curves is the least classical energy at which the two states meet, with the carrier at its band's edge. Tunnelling or a crossing off the line can make a real activation energy far lower, and a repulsive centre's field adds to it. Marcus's is (released − λ)²/4λ, for the mean relaxation energy λ, where the two are within twofold. A capture is inverted if it releases more than the final charge's relaxation energy. Light's energies are vertical ones, between the level and that band's edge. They're given where they lie in the gap and both charges keep the carrier on the defect, and don't show that it glows. A width is at half height, for a Gaussian. It takes one vibration along the line for all those in the cell, and so is narrower than they would give wherever soft and stiff ones both take part. A cross-section is for direct capture by many phonons alone, into one final structure, and is the coefficient over √(3kT/m), with the density-of-states mass. It leaves out capture through excited or hydrogen-like states, other vibrations, Auger capture and light, so a real one can be far larger. The carrier is taken to be in its band, though many oxides trap holes by themselves. A host's atom between the sites, with an empty site beside it, has sometimes just swung aside by about 1 Å, with its bonds whole. A small v is a vacancy.", "band_gap_eV": {"HSE06": 8.11, "DD-r²SCAN": 10.15, "HISS": 9.45, "r²SCAN": 7.15}, "level_above_valence_band_eV": {"HSE06": 6.97, "DD-r²SCAN": 8.05, "HISS": 7.69, "r²SCAN": 6.1}, "distance_between_the_minima_u½Å": {"HSE06": 2.25, "DD-r²SCAN": 2.33, "HISS": 2.35, "r²SCAN": 2.15}, "longest_move_of_an_atom_Å": {"HSE06": 0.15, "DD-r²SCAN": 0.16, "HISS": 0.16, "r²SCAN": 0.15}, "part_of_each_relaxation_energy_from_ions_beyond_the_cell_eV": 0.39, "states": [{"charge": 0, "net_spin_μB": 0, "structure_in_HSE06": "One La lies 0.60 Å from a 6-fold site of Al, with 10 O at 2.16 to 3.01 Å. A 4-fold site of O is empty, 1.53 Å from the La.", "relaxation_energy_eV": {"HSE06": 1.27, "DD-r²SCAN": 1.34, "HISS": 1.35, "r²SCAN": 1.23}, "phonon_energy_meV": {"HSE06": 38, "DD-r²SCAN": 38, "HISS": 38, "r²SCAN": 39}, "Huang_Rhys_factor": {"HSE06": 27.0, "DD-r²SCAN": 28.0, "HISS": 29.0, "r²SCAN": 25.0}}, {"charge": -1, "net_spin_μB": 1, "structure_in_HSE06": "One La lies 0.61 Å from a 6-fold site of Al, with 9 O at 2.21 to 3.03 Å and 2 Al at 2.76 to 2.85 Å. A 4-fold site of O is empty, 1.40 Å from the La.", "relaxation_energy_eV": {"HSE06": 1.29, "DD-r²SCAN": 1.38, "HISS": 1.39, "r²SCAN": 1.24}, "phonon_energy_meV": {"HSE06": 39, "DD-r²SCAN": 39, "HISS": 39, "r²SCAN": 40}, "Huang_Rhys_factor": {"HSE06": 27.0, "DD-r²SCAN": 29.0, "HISS": 29.0, "r²SCAN": 25.0}}], "electron_capture": {"reaction": "La_Al–v_O(0) + e⁻ → La_Al–v_O(-1)", "centre": "neutral", "energy_released_eV": {"HSE06": 1.14, "DD-r²SCAN": 2.1, "HISS": 1.75, "r²SCAN": 1.05}, "barrier_on_the_curves_eV": {"HSE06": 0.0, "HISS": 0.02, "r²SCAN": 0.01}, "Marcus's_barrier_eV": {"HSE06": 0.0, "DD-r²SCAN": 0.1, "HISS": 0.03, "r²SCAN": 0.01}, "emitted_light_eV": {"DD-r²SCAN": 0.72, "HISS": 0.37}, "absorbed_light_that_frees_the_carrier_eV": {"HSE06": 2.41, "DD-r²SCAN": 3.44, "HISS": 3.1, "r²SCAN": 2.28}, "direct_multiphonon_cross_section_at_300_K_cm²": {"HSE06": 7.7e-17, "DD-r²SCAN": 1.2e-17, "HISS": 5.8e-17, "r²SCAN": 6.5e-17}, "its_range_among_the_hybrids_in_decades": 0.8, "in_HSE06": {"coupling_eV_per_u½Å": 0.0041, "coupling_taken_at": "La_Al–v_O(-1)", "Sommerfeld_factor_at_300_K": 1.0, "coefficient_at_300_K_cm³_per_s": 1.5e-09, "cross_section_cm²": {"150 K": 1.2e-16, "450 K": 5.7e-17}, "its_activation_energy_near_300_K_eV": -0.02}}, "hole_capture": {"reaction": "La_Al–v_O(-1) + h⁺ → La_Al–v_O(0)", "centre": "attractive", "energy_released_eV": {"HSE06": 6.97, "DD-r²SCAN": 8.05, "HISS": 7.69, "r²SCAN": 6.1}, "barrier_on_the_curves_eV": {"HSE06": "over 2.5", "DD-r²SCAN": "over 2.5", "HISS": "over 2.5", "r²SCAN": "over 2.5"}, "Marcus's_barrier_eV": {"HSE06": "over 2.5", "DD-r²SCAN": "over 2.5", "HISS": "over 2.5", "r²SCAN": "over 2.5"}, "emitted_light_eV": {"HSE06": 5.71, "DD-r²SCAN": 6.71, "HISS": 6.34, "r²SCAN": 4.87}, "its_width_at_0_K_eV": {"HSE06": 0.64, "DD-r²SCAN": 0.65, "HISS": 0.66, "r²SCAN": 0.64}, "absorbed_light_that_frees_the_carrier_eV": {"DD-r²SCAN": 9.42, "HISS": 9.08}, "doubts_on_the_cross_section": "In HSE06 the capture releases over three times its relaxation energy, where one vibration gives far too little, and other routes usually take over. An attractive centre often captures much faster through its hydrogen-like states.", "direct_multiphonon_cross_section_at_300_K_cm²": {"HSE06": "under 1e-24", "DD-r²SCAN": "under 1e-24", "HISS": "under 1e-24", "r²SCAN": "under 1e-24"}, "in_HSE06": {"coupling_eV_per_u½Å": 0.035, "coupling_taken_at": "La_Al–v_O(0)", "Sommerfeld_factor_at_300_K": 15.0}}, "agreement_between_methods": {"the_level_lies": {"in the gap's upper half": "HSE06, DD-r²SCAN, HISS and r²SCAN"}, "the_lower_barrier_on_the_curves_is": {"the electron's": "HSE06, DD-r²SCAN, HISS and r²SCAN"}, "the_electron's_capture_is": {"not inverted": "HSE06 and r²SCAN", "inverted": "DD-r²SCAN and HISS"}, "the_hole's_capture_is": {"inverted": "HSE06, DD-r²SCAN, HISS and r²SCAN"}, "range_of_λ_among_the_hybrids_as_percent_of_its_mean": 7}, "atoms_in_HSE06": {"orbital_that_takes_the_carrier": "By Löwdin's projections at x = 0.5 and one k-point, which can make like atoms differ, it has 50% on La1 (mostly d), 17% on Al3 (mostly p) and 8% on Al1 (mostly p), and 1% on the half of the atoms that is furthest from the defect.", "bonds_and_near_distances_that_change_most_Å_from_0_to_-1": ["Al3–La1 2.951 → 2.760", "O8–La1 2.924 → 3.098", "O7–La1 2.795 → 2.945", "O9–La1 3.254 → 3.399", "Al2–La1 3.090 → 2.962", "O4–La1 3.003 → 2.899", "Al1–Al2 2.706 → 2.612", "O6–Al3 1.971 → 2.057", "O5–La1 2.576 → 2.661"], "shortest_distances_between_a_vacancy's_neighbours_Å": ["Al–Al 2.71 → 2.61 (2.79 in the perfect crystal)", "Al–Al 2.68 → 2.71 (2.65 in the perfect crystal)", "Al–La 2.95 → 2.76 (2.79 in the perfect crystal)", "Al–La 2.93 → 2.85 (3.22 in the perfect crystal)", "Al–La 3.09 → 2.96 (3.50 in the perfect crystal)", "Al–Al 3.56 → 3.55 (3.50 in the perfect crystal)"], "columns": "atom | place at x = 0, in Å from the defect's middle | move to x = 1, in Å | moments at x = 0 and 1, in μB", "nearest_atoms": ["La1 | 0.42 0.62 -0.13 | -0.11 -0.09 -0.05 | 0.00 0.39", "Al1 | 0.42 -2.08 0.98 | -0.02 0.03 0.03 | 0.00 0.07", "Al2 | -1.89 -0.73 1.42 | 0.05 -0.03 -0.02 | 0.00 0.03", "Al3 | -1.97 -0.68 -1.25 | 0.06 0.01 -0.05 | 0.00 0.21", "O1 | 2.56 0.65 0.14 | -0.04 -0.02 0.01 | 0.00 0.01", "O2 | -0.44 2.58 0.15 | 0.02 0.00 0.02 | 0.00 0.01", "O3 | -1.04 0.68 -2.10 | -0.01 0.06 -0.10 | 0.00 0.05", "O4 | -2.57 0.64 0.11 | 0.00 0.04 0.01 | 0.00 0.02", "O5 | 1.23 2.08 -2.10 | 0.01 0.02 -0.03 | 0.00 0.00", "O6 | -2.68 -1.93 0.10 | -0.01 -0.02 0.01 | 0.00 0.01", "O7 | 1.22 -0.68 2.21 | 0.05 -0.01 0.11 | 0.00 0.03", "O8 | 1.39 2.10 2.20 | 0.02 0.02 0.04 | 0.00 0.01", "O9 | 1.95 3.49 0.12 | 0.01 0.00 0.01 | 0.00 0.00"]}, "curves_in_HSE06": {"columns": "x | Q in u½Å | the cell's energy in eV above its own minimum, of La_Al–v_O(0) | of La_Al–v_O(-1). Brackets mark a point that the curve leaves out, as one charge's electrons are changing their state there or before it, and a dash one that wasn't obtained.", "points": ["-1.72 | -3.87 | 2.601 | –", "-1.26 | -2.84 | 1.401 | –", "-0.83 | -1.86 | 0.602 | (2.241)", "-0.40 | -0.90 | 0.141 | (1.679)", "0.00 | 0.00 | 0.000 | 0.896", "0.25 | 0.56 | 0.055 | 0.510", "0.50 | 1.12 | 0.218 | 0.229", "0.75 | 1.69 | 0.491 | 0.058", "1.00 | 2.25 | 0.871 | 0.000", "1.39 | 3.13 | 1.680 | 0.143", "1.80 | 4.05 | 2.804 | 0.604", "2.21 | 4.98 | 4.226 | 1.404", "2.64 | 5.95 | 6.005 | 2.605"]}, "host_crystal": {"primitive_cell_Å": ["-4.7596 0.0000 0.0000", "2.3798 -4.1219 0.0000", "-2.3798 1.3740 4.3321"], "supercell_matrix": [[-2, -3, -1], [0, 2, -1], [3, 0, -1]], "nearest_image_Å": 12.7, "means_over_directions_in_r²SCAN": {"optical_permittivity": 3.1, "static_permittivity": 10.1, "mean_longitudinal_optical_phonon_meV": 108}, "masses_of_one_band_and_valley_in_HSE06": {"electron": {"density_of_states": 0.38, "harmonic_mean": 0.38}, "hole": {"density_of_states": 2.1, "harmonic_mean": 0.9}}}, "run_times": ["HSE06 relaxation and search for lower electronic states in our DFT code, 3 runs (189 atoms): 17 to 22 s each on one H100.", "HSE06 in our DFT code: both charges' relaxations, the points of both curves, and the searches for lower electronic states (189 atoms): 137 s on one H100.", "HSE06 relaxation of the perfect supercell, and band edges in the primitive cell, in our DFT code (190 atoms): 22 s on one H200.", "HSE06 electron–phonon couplings with the band edges in our DFT code (189 atoms): 110 s on one H100.", "DD-r²SCAN in our DFT code: both charges' relaxations, the points of both curves, and the searches for lower electronic states (189 atoms): 208 s on one H100.", "DD-r²SCAN relaxation of the perfect supercell, and band edges in the primitive cell, in our DFT code (190 atoms): 14 s on one H200.", "HISS in our DFT code: both charges' relaxations, the points of both curves, and the searches for lower electronic states (189 atoms): 220 s on one H100.", "HISS relaxation of the perfect supercell, and band edges in the primitive cell, in our DFT code (190 atoms): 28 s on one H200.", "r²SCAN in our DFT code: both charges' relaxations, the points of both curves, and the searches for lower electronic states (189 atoms): 654 s on 32 vCPUs (AMD EPYC 9755).", "r²SCAN relaxation of the perfect supercell, and band edges in the primitive cell, in our DFT code (190 atoms): 12 s on 32 vCPUs (AMD EPYC)."]}